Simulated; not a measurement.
{"formula": "C8H12ClN3O", "space_group": "P-1", "property": "spin–orbit splittings at the band edges", "method": {"name": "r²SCAN with spin–orbit coupling", "program": "dft", "known_error": "In our tests on 11 semiconductors with no atom heavier than tellurium, r²SCAN's split-off energies were typically 5% under the measured ones (in Carrier and Wei, arXiv:cond-mat/0403409), while its gaps are usually too narrow, and its spin splittings have had only one test against measurement (Sakano et al., arXiv:1205.3005)."}, "notes": ["The bands, and so the gap, were made self-consistent with spin–orbit coupling, with no atom moved.", "The crystal has an inversion, which with time reversal keeps every level twofold, so no band's spins are split.", "Coordinates of k are in the reciprocal axes of the conventional cell.", "The remaining notes are on the crystal's structure and ground state.", "In a crystal of molecules, the gap in r²SCAN+rVV10 was typically 35 to 45% narrower than by G₀W₀ in our tests."], "values": {"r²SCAN_gap_without_the_coupling_eV": 3.85, "r²SCAN_gap_with_the_coupling_eV": 3.85, "valence_top_at": "Γ", "conduction_bottom_at": "zone-boundary point k = (0.5, 0.5, 0.5)", "valence_spin_splitting_meV": 0, "valence_spin_splitting_coefficient_α_eV_Å": 0, "conduction_spin_splitting_meV": 0, "conduction_spin_splitting_coefficient_α_eV_Å": 0}, "structure": {"cell": {"a": 6.264, "b": 7.604, "c": 10.401, "alpha": 68.39, "beta": 81.06, "gamma": 90.9}, "sites": [["C", "2i", 0.0229, 0.2607, 0.4709], ["C", "2i", 0.0443, 0.2909, 0.5931], ["C", "2i", 0.1325, 0.7437, 0.3006], ["C", "2i", 0.1791, 0.7981, 0.5467], ["C", "2i", 0.1838, 0.2653, 0.2477], ["C", "2i", 0.3334, 0.8085, 0.3159], ["C", "2i", 0.3562, 0.8321, 0.4395], ["C", "2i", 0.3769, 0.2439, 0.8517], ["H", "2i", 0.0837, 0.3695, 0.1869], ["H", "2i", 0.1173, 0.7214, 0.2051], ["H", "2i", 0.1125, 0.1222, 0.2726], ["H", "2i", 0.1025, 0.2327, 0.993], ["H", "2i", 0.2006, 0.3441, 0.6021], ["H", "2i", 0.2004, 0.8164, 0.6425], ["H", "2i", 0.2007, 0.0178, 1.0004], ["H", "2i", 0.3465, 0.2833, 0.1876], ["H", "2i", 0.3469, 0.5123, 0.847], ["H", "2i", 0.4296, -0.0079, 0.8366], ["H", "2i", 0.5136, 0.879, 0.4517], ["H", "2i", 0.4646, 0.5085, 0.2864], ["O", "2i", 0.2059, 0.2942, 0.3737], ["N", "2i", 0.2269, 0.1607, 0.9666], ["N", "2i", 0.4078, 0.4317, 0.7921], ["N", "2i", 0.4896, 0.132, 0.7979], ["Cl", "2i", 0.2447, 0.7234, 0.9428]], "relaxed_in": "r²SCAN+rVV10", "starting_structure": "a measured one from the Crystallography Open Database"}, "ground_state": {"method": "r²SCAN+rVV10", "program": "dft", "energy_above_hull_meV_per_atom": 161, "magnetic_order": "none"}, "notes_on_the_results": {"notes": ["Without the coupling, neither edge is a threefold level that lies clear of the other bands, so no split-off energy is given.", "The remaining notes are on the crystal's structure and ground state.", "Its volume ends 7% smaller than in the measured structure from which it began. The calculation leaves out thermal and zero-point expansion."]}, "run_times": {"this_property": ["r²SCAN single point, 2 runs (50 atoms): 7 s (24 k-points) and 10 s (105 k-points) on 16 vCPUs (AMD EPYC).", "r²SCAN single point with band energies, 3 runs (50 atoms, 24 k-points): from 14 s (bands at 30 k-points) to 15 s (bands at 53 k-points) on 16 vCPUs, summing to 44 s.", "r²SCAN+SOC single point with band energies (50 atoms, 24 k-points, with a search for the band edges over many further k-points): 24 s on 16 vCPUs (AMD EPYC).", "Together these used 23 vCPU-minutes."]}}